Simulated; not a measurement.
{"material": "amorphous SiO₂/largely crystalline HfO₂ with an oxide layer of 75% P and 25% Dy", "family": "dipole layers between amorphous silica and largely crystalline hafnia", "design": {"dopant": "Dy", "codopant": "P", "share": 75}, "added_cations_1e14_per_cm2": {"Dy": 1.81, "P": 5.44}, "method": "Learned potentials made this structure. NEP89 quenched the two films, and PET-MAD relaxed them, and then, with every mass set to 25 u, melted the middle of the stack at 5000 K, held it at 3200 K for 4.5 ps, cooled it to 1400 K in 9 ps and then to 100 K, and relaxed it. r²SCAN in our DFT code at 500 eV (PAW, Γ point, dipole correction) then relaxed it for up to 12 steps, towards 0.12 eV/Å. Atoms tagged 0 stayed where the potentials put them, and those tagged 2 moved as one body. The undoped stacks' and crystalline oxides' values were calculated beforehand in our DFT code, with the same PAW files. A threshold shift is the vacuum step of a blank, which is the same stack with a layer of HfO₂, less this stack's. The learned potential is poor for open 4f shells, so it melted Y in place of Dy, and only the DFT relaxation tells the two apart. There Dy is trivalent, with its 4f electrons held in the core, so their levels are left out of the gap. In trials with P alone, no chain of bonds joined the silica to the hafnia in 3 of 16 cells. The shift of such a cell is that of two separate faces with the oxide between them, and not of a bonded gate stack.", "check_against_measurements": "This method missed its check: for six elements, differences between mean shifts were 0.32 V off, where 0.25 was allowed and predicting no change gives 0.44. That supports a large change's direction, and not its size. The other quantities are unchecked. Measured with Dy alone, in other stacks: about −0.25 V from a 1 nm cap, of which an unknown share reached the interface (Van Elshocht et al., Journal of Vacuum Science and Technology B 27, 209, 2009). No measured shift was compared for P.", "limits": "There is no silicon channel, gate metal or fixed charge, and the layer was put at the interface by hand. The potentials have no explicit long-range electrostatics. PET-MAD's energies favour large dipoles more than r²SCAN's do, so it probably exaggerates differences between layers. The slab's free faces can set its gap. The melt's height is fixed by an assumed volume for each oxide, which the added thickness mostly repeats.", "note": "This is one small glass. Its step scatters from glass to glass by 0.6 to 1.2 V, depending on the layer, so only the mean of many is a prediction. A state's shares are as our DFT code divides it among the atoms, and another division would give other shares.", "caution": "Some of these results are doubtful; see the notes after them.", "zero_of_the_shifts": "The blank only adds HfO₂ to HfO₂, which should shift nothing, yet its vacuum step lies 0.26 ± 0.05 V from that of the stack with no layer, for an unknown cause. So the zero of these shifts is unsure by about that much, and those from the blank were mostly more negative than the measured ones.", "threshold_shift_of_all_cells_V": {"mean": -0.463, "standard_error": 0.103, "cells": 126, "mean_from_the_stack_with_no_layer": -0.189}, "r2SCAN": {"vacuum_step_hafnia_less_silica_eV": -0.694, "slab_gap_eV": 4.31, "highest_filled_state_shares": {"O": 0.93, "Si": 0.0, "Hf": 0.0, "P": 0.01, "Dy": 0.06}, "lowest_empty_state_shares": {"O": 0.4, "Si": 0.0, "Hf": 0.59, "P": 0.0, "Dy": 0.0}, "threshold_shift_V": -0.996, "largest_force_left_eV_per_angstrom": 0.099, "dopants": {"Dy": {"effective_coordination_number": 4.4, "oxygen_bond_angstrom": 2.226, "share_of_its_oxygens_on_Si": 0.0, "share_of_its_oxygens_on_Hf": 0.33}, "P": {"effective_coordination_number": 3.87, "oxygen_bond_angstrom": 1.534, "share_of_its_oxygens_on_Si": 0.29, "share_of_its_oxygens_on_Hf": 0.24}}, "Si_O_Si_bridges": 45, "oxygens_on_one_Si": 6, "O_O_bonds": 0}, "structure_from_the_learned_potentials": {"cell_angstrom": [10.5, 10.5, 30.0], "elements": "O O O O O O O O O Si O O Si Si O Si Si Si O O O O O O O Si O O O O O Si O O O O O O O O O O Si Si Si O Si O O O Si O O O Si Si O O Si Si Si O Si O Si Si O O Si O Si Si O Hf O O O O O O O Hf Hf O O O Hf Hf O Hf O O O Hf Hf O Hf O O O Hf O O O O O O Hf O O O O Hf O O Hf O Hf Hf O O O O Hf O Hf O O O O O Hf O Hf Hf O Hf Hf O Hf O Hf O O P O O P O Dy O O O O Dy P P O O O O O O P P O O O O O", "tags": "10010001001010111010110111011000110111100011001000000010111011111011000022212112122111212112221111111212121121222111112212211211122222122122212211111111111111111111111111", "positions_angstrom": [[1.634, 1.77, 10.466], [7.977, 2.748, 6.85], [0.426, 9.484, 7.432], [4.484, 9.297, 14.059], [2.584, 2.646, 5.722], [4.185, 0.449, 6.183], [9.515, 9.741, 5.245], [1.552, 5.635, 9.802], [2.039, 4.202, 7.748], [7.746, 1.691, 8.045], [7.906, 1.511, 16.161], [6.371, 1.012, 7.588], [2.749, 1.227, 9.394], [0.568, 9.525, 5.805], [1.201, 1.608, 13.12], [5.333, 5.127, 9.659], [1.643, 5.566, 11.405], [9.56, 9.828, 8.22], [5.935, 10.284, 10.248], [1.297, 8.131, 5.308], [8.619, 5.968, 10.181], [3.222, 10.229, 9.68], [8.597, 4.931, 5.608], [8.785, 8.015, 11.752], [7.488, 1.969, 9.625], [1.918, 2.452, 11.936], [0.085, 3.268, 6.22], [8.495, 5.533, 12.818], [5.691, 6.375, 10.609], [8.351, 9.051, 7.464], [9.152, 0.88, 8.05], [5.559, 10.349, 6.841], [4.105, 2.091, 9.664], [0.286, 6.319, 11.88], [2.138, 6.81, 7.484], [10.381, 9.967, 12.402], [9.714, 9.46, 9.791], [5.999, 1.881, 11.703], [1.521, 4.024, 11.94], [9.245, 4.48, 8.192], [2.243, 1.184, 7.874], [7.773, 6.522, 7.559], [9.17, 6.452, 11.633], [4.506, 7.031, 11.518], [9.147, 3.828, 6.684], [1.614, 5.299, 5.425], [4.662, 2.57, 11.133], [8.038, 7.598, 5.222], [1.598, 0.23, 5.472], [6.657, 4.666, 8.819], [1.607, 3.85, 6.23], [4.051, 5.562, 8.742], [10.165, 6.702, 6.588], [6.602, 9.758, 5.701], [6.915, 0.944, 10.766], [1.216, 6.734, 6.149], [0.891, 10.015, 14.817], [3.506, 2.334, 12.236], [4.671, 9.513, 9.619], [2.69, 1.112, 6.305], [8.45, 5.074, 14.358], [3.078, 6.253, 11.772], [9.222, 9.513, 11.348], [4.254, 8.334, 10.632], [0.211, 0.439, 13.629], [8.066, 5.465, 8.74], [4.922, 4.109, 10.837], [8.125, 0.19, 11.506], [8.619, 6.443, 6.186], [5.19, 9.317, 8.073], [2.451, 5.576, 8.496], [8.099, 9.102, 5.852], [5.585, 4.031, 22.96], [4.116, 7.531, 24.348], [2.82, 2.284, 24.723], [4.227, 5.803, 20.803], [5.262, 9.281, 24.773], [9.47, 5.994, 20.518], [6.938, 4.072, 19.28], [8.115, 4.032, 22.77], [4.668, 4.952, 15.476], [6.702, 5.781, 23.251], [1.451, 2.284, 23.248], [1.714, 2.346, 21.076], [9.791, 0.649, 19.105], [9.792, 5.659, 15.084], [1.452, 9.283, 23.245], [0.528, 5.65, 19.302], [0.013, 2.281, 24.774], [3.156, 0.57, 20.638], [4.452, 7.616, 19.055], [2.821, 9.286, 24.72], [2.819, 5.787, 24.722], [4.115, 0.531, 24.35], [8.361, 4.043, 20.637], [4.425, 4.084, 18.905], [3.145, 4.06, 20.596], [6.956, 9.313, 21.132], [1.619, 5.314, 16.061], [5.878, 10.493, 16.729], [5.661, 9.335, 19.446], [2.865, 7.533, 22.763], [1.723, 9.352, 21.048], [5.26, 5.78, 24.773], [2.904, 2.003, 16.25], [8.07, 5.784, 24.727], [9.801, 3.962, 19.134], [5.758, 2.285, 19.396], [0.335, 4.034, 22.961], [6.995, 0.536, 19.218], [0.336, 7.533, 22.96], [0.014, 9.283, 24.773], [9.366, 7.532, 24.353], [9.416, 1.187, 14.276], [1.792, 0.632, 19.126], [5.716, 5.84, 19.338], [4.516, 0.532, 19.113], [0.585, 9.496, 19.258], [4.114, 4.03, 24.351], [8.116, 0.533, 22.768], [4.263, 2.352, 20.847], [8.072, 2.285, 24.728], [8.117, 7.532, 22.769], [0.418, 2.289, 19.486], [1.821, 4.012, 18.946], [6.703, 2.283, 23.253], [1.701, 5.695, 21.038], [9.511, 2.287, 20.962], [6.959, 5.815, 21.115], [2.865, 0.533, 22.764], [5.587, 0.533, 22.961], [9.368, 0.531, 24.352], [0.337, 0.533, 22.957], [1.45, 5.784, 23.247], [3.065, 7.563, 20.581], [5.262, 2.282, 24.778], [6.703, 9.282, 23.25], [8.378, 0.539, 20.621], [5.589, 7.532, 22.96], [9.365, 4.032, 24.354], [8.071, 9.285, 24.726], [8.192, 7.556, 20.712], [2.863, 4.033, 22.766], [0.012, 5.783, 24.775], [5.761, 5.913, 15.827], [6.998, 8.674, 13.931], [10.167, 2.602, 16.302], [1.12, 9.028, 16.028], [7.014, 2.274, 21.1], [3.882, 0.28, 15.585], [7.088, 5.601, 15.04], [0.199, 9.32, 17.187], [1.478, 7.551, 19.201], [8.47, 3.442, 14.57], [3.265, 3.868, 16.876], [9.073, 2.236, 15.397], [5.596, 8.275, 14.046], [5.634, 1.678, 14.961], [4.249, 9.286, 20.918], [0.699, 7.604, 15.438], [5.922, 2.448, 17.329], [2.568, 9.084, 16.372], [10.284, 6.316, 17.448], [6.306, 1.398, 16.274], [0.386, 6.153, 16.071], [6.073, 5.905, 17.297], [5.385, 7.384, 15.421], [6.975, 7.617, 19.168], [9.483, 9.089, 20.446], [5.155, 7.186, 12.981]]}, "structure_after_r2SCAN": {"cell_angstrom": [10.5, 10.5, 30.0], "elements": "O O O O O O O O O Si O O Si Si O Si Si Si O O O O O O O Si O O O O O Si O O O O O O O O O O Si Si Si O Si O O O Si O O O Si Si O O Si Si Si O Si O Si Si O O Si O Si Si O Hf O O O O O O O Hf Hf O O O Hf Hf O Hf O O O Hf Hf O Hf O O O Hf O O O O O O Hf O O O O Hf O O Hf O Hf Hf O O O O Hf O Hf O O O O O Hf O Hf Hf O Hf Hf O Hf O Hf O O P O O P O Dy O O O O Dy P P O O O O O O P P O O O O O", "tags": "10010001001010111010110111011000110111100011001000000010111011111011000022212112122111212112221111111212121121222111112212211211122222122122212211111111111111111111111111", "positions_angstrom": [[1.625, 1.958, 10.37], [7.977, 2.748, 6.85], [0.426, 9.484, 7.432], [4.318, 9.747, 13.802], [2.584, 2.646, 5.722], [4.185, 0.449, 6.183], [9.515, 9.741, 5.245], [1.568, 5.728, 9.795], [2.039, 4.202, 7.748], [7.746, 1.691, 8.045], [7.817, 1.838, 16.149], [6.371, 1.012, 7.588], [2.756, 1.333, 9.379], [0.568, 9.525, 5.805], [1.005, 1.911, 12.95], [5.34, 5.16, 9.664], [1.656, 5.733, 11.394], [9.56, 9.828, 8.22], [5.874, 10.244, 10.294], [1.297, 8.131, 5.308], [8.657, 6.066, 10.116], [3.223, 10.35, 9.739], [8.597, 4.931, 5.608], [8.76, 8.109, 11.758], [7.422, 1.978, 9.607], [1.876, 2.644, 11.835], [0.085, 3.268, 6.22], [8.49, 5.59, 12.672], [5.7, 6.419, 10.604], [8.351, 9.051, 7.464], [9.152, 0.88, 8.05], [5.559, 10.349, 6.841], [4.119, 2.188, 9.632], [0.301, 6.505, 11.829], [2.138, 6.81, 7.484], [10.28, 10.139, 12.455], [9.73, 9.494, 9.802], [5.941, 1.888, 11.697], [1.529, 4.206, 11.906], [9.245, 4.48, 8.192], [2.243, 1.184, 7.874], [7.773, 6.522, 7.559], [9.185, 6.567, 11.564], [4.483, 7.146, 11.413], [9.147, 3.828, 6.684], [1.614, 5.299, 5.425], [4.64, 2.632, 11.13], [8.038, 7.598, 5.222], [1.598, 0.23, 5.472], [6.657, 4.666, 8.819], [1.607, 3.85, 6.23], [4.051, 5.562, 8.742], [10.165, 6.702, 6.588], [6.602, 9.758, 5.701], [6.842, 0.952, 10.748], [1.216, 6.734, 6.149], [1.062, 10.511, 14.679], [3.442, 2.416, 12.198], [4.613, 9.542, 9.579], [2.69, 1.112, 6.305], [8.446, 5.388, 14.262], [3.098, 6.36, 11.813], [9.198, 9.605, 11.351], [4.08, 8.242, 10.332], [0.115, 0.745, 13.562], [8.066, 5.465, 8.74], [4.937, 4.167, 10.866], [8.099, 0.266, 11.443], [8.619, 6.443, 6.186], [5.19, 9.317, 8.073], [2.451, 5.576, 8.496], [8.099, 9.102, 5.852], [5.495, 4.858, 22.628], [4.025, 8.358, 24.016], [2.729, 3.111, 24.39], [4.123, 6.594, 20.452], [5.172, 10.108, 24.441], [9.36, 6.812, 20.179], [6.87, 4.862, 18.952], [8.024, 4.859, 22.438], [4.668, 5.504, 15.14], [6.611, 6.608, 22.919], [1.361, 3.111, 22.916], [1.605, 3.149, 20.716], [9.696, 1.39, 18.788], [9.782, 6.143, 14.821], [1.362, 10.11, 22.913], [0.455, 6.421, 19.037], [-0.077, 3.108, 24.442], [3.047, 1.385, 20.313], [4.372, 8.4, 18.707], [2.73, 10.112, 24.388], [2.728, 6.614, 24.389], [4.025, 1.358, 24.018], [8.281, 4.85, 20.309], [4.356, 4.81, 18.598], [3.041, 4.836, 20.275], [6.847, 10.124, 20.774], [1.619, 5.808, 15.696], [5.697, 10.966, 16.745], [5.569, 10.17, 19.021], [2.775, 8.36, 22.431], [1.63, 10.17, 20.73], [5.17, 6.607, 24.441], [2.901, 2.593, 15.875], [7.979, 6.611, 24.395], [9.717, 4.763, 18.825], [5.66, 3.111, 19.135], [0.245, 4.86, 22.629], [6.918, 1.374, 18.905], [0.246, 8.36, 22.628], [-0.077, 10.11, 24.441], [9.276, 8.359, 24.021], [9.382, 1.498, 14.328], [1.698, 1.398, 18.774], [5.628, 6.653, 19.031], [4.412, 1.406, 18.824], [0.49, 10.268, 18.978], [4.024, 4.857, 24.019], [8.025, 1.359, 22.436], [4.175, 3.164, 20.592], [7.981, 3.111, 24.396], [8.026, 8.358, 22.437], [0.3, 3.059, 19.095], [1.748, 4.785, 18.594], [6.612, 3.11, 22.921], [1.611, 6.467, 20.735], [9.412, 3.077, 20.594], [6.85, 6.638, 20.778], [2.775, 1.36, 22.432], [5.497, 1.36, 22.629], [9.278, 1.358, 24.02], [0.246, 1.359, 22.625], [1.36, 6.611, 22.915], [3.0, 8.372, 20.247], [5.172, 3.108, 24.446], [6.613, 10.109, 22.918], [8.289, 1.328, 20.302], [5.499, 8.358, 22.628], [9.275, 4.859, 24.022], [7.98, 10.112, 24.394], [8.073, 8.374, 20.378], [2.772, 4.86, 22.434], [-0.078, 6.61, 24.443], [5.752, 6.456, 15.543], [6.864, 9.361, 13.612], [10.103, 2.889, 16.393], [1.141, 9.489, 15.877], [6.925, 3.095, 20.793], [3.742, 0.771, 15.346], [7.109, 6.073, 14.835], [0.116, 9.833, 16.923], [1.394, 8.324, 18.922], [8.471, 3.794, 14.659], [3.256, 4.458, 16.574], [9.029, 2.546, 15.451], [5.513, 8.825, 13.77], [5.649, 1.907, 14.78], [4.146, 10.099, 20.519], [0.746, 8.117, 15.15], [5.802, 3.032, 17.012], [2.563, 9.538, 16.321], [10.322, 6.905, 17.12], [6.206, 1.82, 16.169], [0.406, 6.666, 15.758], [5.999, 6.51, 17.013], [5.429, 7.934, 15.135], [6.889, 8.417, 18.8], [9.392, 9.877, 20.16], [5.182, 7.662, 12.75]]}, "notes_on_the_results": {"known_limit": "Where our DFT code holds a lanthanide's 4f shell in the core, it uses pslibrary's PAW files with an added f projector. That projector was set by agreement with VASP, so a repeat in VASP isn't wholly independent. "}, "run_times": ["melt and quench of 2 cells with the learned potential PET-MAD, 64 runs (170 atoms): 3,767 to 6,128 s each on 4 vCPUs (AMD EPYC).", "r²SCAN relaxation in our DFT code, 128 runs (170 atoms): 126 to 942 s each on 16 vCPUs (AMD EPYC, Intel Xeon).", "HSE06 single point in our DFT code, 4 runs (170 atoms): 458 to 932 s each on 16 vCPUs (AMD EPYC, Intel Xeon)."]}